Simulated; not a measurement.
{"formula": "Rb2PaPu2S6", "space_group": "C2/m", "property": "altermagnetism and spin splitting", "method": {"name": "r²SCAN+rVV10", "program": "dft", "known_error": "Its classing of a given order agreed with a second analysis for all 137 antiferromagnets in our tests, so it is as sure as the calculated order and structure."}, "notes": ["The values leave out spin–orbit coupling.", "The remaining notes are on the crystal's structure and ground state.", "Few compounds of Pa have been made, so a missing competing phase is likelier than usual.", "A partly filled 5f shell has several states in r²SCAN, and a calculation can end in one that is up to 0.1 eV per atom above the lowest, with another gap and another ranking of the magnetic orders.", "The moments on protactinium and plutonium are the spins alone, without the orbital moment, which opposes the spin and is usually as large or larger. The real moments on protactinium and plutonium, and their order, may be quite different, or they may vanish. With five 5f electrons plutonium's real moment is about 1 μB at most, and with six it is zero, so a larger spin here doesn't mean a larger real moment.", "r²SCAN puts the filled 5f levels of protactinium and plutonium too high and the empty ones too low, so the real gap may be much wider than r²SCAN's.", "r²SCAN+rVV10 can choose the wrong magnetic order, or give one to a crystal that really has none."], "structure": {"cell": {"a": 7.15, "b": 12.27, "c": 8.065, "beta": 107.34}, "sites": [["Rb", "4g", 0, 0.169, 0], ["Pa", "2c", 0, 0, 0.5], ["Pu", "4h", 0, 0.3343, 0.5], ["S", "4i", 0.259, 0, 0.31], ["S", "8j", 0.2263, 0.1641, 0.6899]], "relaxed_in": "r²SCAN+rVV10", "starting_structure": "a calculated one from the Alexandria database"}, "values": {"is_altermagnet": false, "largest_spin_moment_within_a_sphere_μB": 4.73}, "ground_state": {"method": "r²SCAN+rVV10", "program": "dft", "energy_above_hull_meV_per_atom": 26, "magnetic_order": "antiferromagnetic"}, "notes_on_the_results": {"notes": ["In the calculated order, spins are parallel out to 4.07 Å, and opposed in 1/3 of the Pa–Pu pairs at 4.11 Å and in all of the Pu–Pu pairs at 4.13 Å. The real crystal's pattern can be another.", "It isn't an altermagnet, since a translation takes one spin's atoms to the other's, which makes the two spins' bands the same at every k-point. None of the orders that were searched is one."]}}